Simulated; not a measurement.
{"formula": "PbPaWO6", "space_group": "P-31c", "property": "band gap", "method": {"name": "HSE06, without phonons or spin–orbit coupling", "program": "dft", "known_error": "In our one test on a magnet of a 4d or 5d metal HSE06's gap was about 2 eV wider than the measured one, and in 44 magnetic insulators of 3d metals it missed by 0.7 eV on average."}, "notes": ["The least direct gap is taken within one spin.", "Spin–orbit coupling, which is left out, may narrow this gap, as it does those of UO₃'s forms by 0.4 to 1.0 eV (Wei et al., 2025).", "Without it, HSE06's gaps for four of those are 0.3 to 1.3 eV wider than the measured ones.", "HSE06's band edges were sought on its k-mesh, at points where the ground state's bands lie at or near their edges, and where its own levels pointed to a narrower gap. So a place that symmetry doesn't fix is usually taken from those bands, and is only rough.", "HSE06 with spin–orbit coupling isn't set up here for magnets.", "An atomic sphere holds only a third to three quarters of a 4d or 5d ion's spin.", "Coordinates of k are in the reciprocal axes of the conventional cell.", "The remaining notes are on the crystal's structure and ground state.", "Few compounds of Pa have been made, so a missing competing phase is likelier than usual.", "The magnetic orders were compared without spin–orbit coupling, which is strong on W, and can change which is lowest.", "r²SCAN can choose the wrong magnetic order, or give one to a crystal that really has none."], "caution": "Some of these results are doubtful; see the notes after them.", "values": {"band_gap_eV": 1.01, "gap_type": "indirect", "valence_top_at": "M", "conduction_bottom_at": "near k = (0.67, −0.33, 0.29)", "least_direct_gap_eV": 1.09, "least_direct_gap_at": "near k = (0.64, −0.31, 0.29)", "band_gap_with_spin_orbit_eV": null, "sizes_of_the_largest_moments_within_atomic_spheres_μB": {"W": 0.4}}, "structure": {"cell": {"a": 5.65, "c": 10.186}, "sites": [["Pb", "2b", 0, 0, 0], ["Pa", "2c", "1/3", "2/3", 0.25], ["W", "2d", "2/3", "1/3", 0.25], ["O", "12i", 0.0285, 0.3857, 0.6459]], "relaxed_in": "r²SCAN", "starting_structure": "a calculated one from the Alexandria database"}, "ground_state": {"method": "r²SCAN", "program": "dft", "energy_above_hull_meV_per_atom": 150, "band_gap_eV": 0.06, "band_gap_with_spin_orbit_eV": 0.0, "magnetic_order": "ferromagnetic", "kind_of_order_is_decided_in_this_method": false}, "notes_on_the_results": {"notes": ["Both edges belong to the majority spin.", "HSE06 can hold up moments and open a false gap in a compound of a 4d or 5d metal that is really a metal, as many ruthenates and molybdates are.", "The remaining notes are on the crystal's structure and ground state.", "The magnetic order is undecided, since the lowest states are too close to rank with confidence.", "The W ions lie on a symmetry axis and, by a rough count from the net moment, may have their d level partly filled, and no run started from a Jahn–Teller distortion that alternates from ion to ion. So r²SCAN could have missed a gap that needs such a distortion, or an order of the orbitals or charges."]}, "run_times": {"this_property": ["HSE06 single point with band energies, 3 runs (18 atoms, 32 k-points, spin-polarised): from 2.2 min (bands at 2 k-points) to 8.6 min (bands at 12 k-points) on 16 vCPUs (Intel Xeon), summing to 16 min."]}}